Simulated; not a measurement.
{"formula": "Cs2Mg2Te3", "space_group": "C2/m", "property": "relaxed structure and formation energy", "method": {"name": "r²SCAN+rVV10", "program": "dft", "known_error": "On compounds with a large volume per atom in our tests, it missed measured formation enthalpies by 0.06 eV per atom and volumes by 1.7% on average. Its competing phases and elements may have used any of our builds. Put on one zero, their energies agreed within 0.13 meV per atom in nine of ten, but about one magnetic run in fifty ended in another state."}, "notes": ["A learned potential took the relaxation's first steps, and DFT finished it. No distortion of lower symmetry was looked for, except any that an order of spins or orbitals brings, so the crystal may be unstable against one.", "The values with spin–orbit coupling rest on a further run, with no atom moved. All the others leave it out.", "The hull is built from a list of measured and predicted phases of these elements, in the same method. Most of those were relaxed by a learned potential and then loosely by DFT, which in a few left the potential's cell as it was.", "A label such as Te1 counts that element's sites, in the structure's order.", "The formation energy is relative to bcc Cs, hcp Mg and trigonal Te.", "Our list of phases has no other structure of this formula, so none was compared.", "The gap in r²SCAN+rVV10 is typically 20 to 30% too narrow, by our tests."], "values": {"formation_energy_eV_per_atom": -1.213, "energy_above_hull_meV_per_atom": 37, "cohesive_energy_eV_per_atom": 3.03, "band_gap_eV": 2.19, "gap_is_direct": false, "least_direct_gap_eV": 2.25, "density_g_per_cm3": 4.14, "volume_Å3_per_atom": 39.99, "magnetic_order": "none", "formation_energy_with_spin_orbit_eV_per_atom": -1.206, "band_gap_with_spin_orbit_eV": 2.11, "least_direct_gap_with_spin_orbit_eV": 2.16, "dimensions_of_bonding": 3, "is_polar": false, "nearest_neighbours_Å": {"Mg–Te": 2.69, "Cs–Te": 3.7}, "neighbours": {"Cs": "7 Te at 3.70 to 4.41 Å, 1 Cs at 4.24 Å and 2 Mg at 4.42 Å", "Mg": "4 Te (1 at 2.69, 2 at 2.85 and 1 at 2.86 Å) [MgTe₄ tetrahedron, angles 105 to 114°]", "Te1": "2 Mg at 2.69 Å (180° apart) and 4 Cs at 3.70 Å", "Te2": "3 Mg (2 at 2.85 and 1 at 2.86 Å) and 5 Cs (2 at 3.96, 2 at 4.14 and 1 at 4.41 Å)"}, "shortest_distances_of_other_pairs_Å": {"Mg–Mg": 3.49}, "lowest_mixture_of_other_formulas": [{"formula": "Cs2Mg3Te4", "space_group": "Ibam", "share_of_atoms": 0.643, "formation_energy_eV_per_atom": -1.228, "structure_is_from": "OQMD"}, {"formula": "Cs2MgTe2", "space_group": "Ibam", "share_of_atoms": 0.357, "formation_energy_eV_per_atom": -1.29, "structure_is_from": "Alexandria"}], "energy_above_that_mixture_meV_per_atom": 37}, "structure": {"cell": {"a": 15.308, "b": 4.654, "c": 9.398, "beta": 123.26}, "sites": [["Cs", "4i", 0.4349, 0, 0.6495], ["Mg", "4i", 0.1951, 0, 0.0672], ["Te", "2a", 0, 0, 0], ["Te", "4i", 0.1881, 0, 0.7571]], "relaxed_in": "r²SCAN+rVV10", "before_relaxation": {"source": "a calculated one from the Alexandria database", "space_group": "C2/m", "cell": {"a": 15.631, "b": 4.724, "c": 9.566, "beta": 123.27}, "sites": [["Cs", "4i", 0.4357, 0, 0.6552], ["Mg", "4i", 0.1938, 0, 0.0644], ["Te", "2a", 0, 0, 0], ["Te", "4i", 0.1909, 0, 0.7614]]}}, "notes_on_the_results": {"notes": ["Through its 4 Te, Mg shares edges with 2 Mg, and corners with 3 Mg (Mg–Te–Mg 110 to 180°). That count leaves out Cs.", "The relaxed crystal is itself among the listed phases, one from Alexandria.", "No moments survive from a start with parallel spins.", "The band gap is indirect, from the zone-boundary point k = (1, 0, −0.5) to Γ. The least direct gap lies at Γ. Here k is in the reciprocal axes of the conventional cell."]}, "run_times": {"relaxation_and_ground_state": ["The learned potential PET-MAD, first guess at the structure, which DFT may not use (7 atoms): 10 s on 4 vCPUs (AMD EPYC).", "r²SCAN+rVV10 single point (7 atoms, 40 k-points, spin-polarised): 3 s on one H100 GPU.", "r²SCAN+rVV10 single point (7 atoms, 30 k-points): 6 s on 4 vCPUs (Intel Xeon 6975P-C).", "r²SCAN+rVV10 relaxation, 2 runs (7 atoms): 12 s (40 k-points, 7 steps) and 13 s (144 k-points, 3 steps) on 4 vCPUs.", "r²SCAN+rVV10 single point with band energies, 2 runs (7 atoms, 45 k-points): 13 s (bands at 21 k-points) and 17 s (bands at 86 k-points) on 4 vCPUs (Intel Xeon).", "r²SCAN+rVV10 single point with band energies (7 atoms, 45 k-points, bands at 11 k-points): 8 s on 16 vCPUs (Intel Xeon).", "r²SCAN+rVV10+SOC single point with band energies (7 atoms, 30 k-points, bands at 10 k-points): 10 s on 4 vCPUs (AMD EPYC 9R05).", "Together these used 7.5 vCPU-minutes and 3 s of an H100."]}}